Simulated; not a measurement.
{"material": "amorphous Mg₀.₇Si₀.₃O₁.₃ on Si", "family": "amorphous insulators on silicon, germanium and other cubic channels", "design": {"channel": "Si", "host": "Mg", "guest": "Si", "share": 0.3, "nitrogen": 0}, "what": "band alignment of amorphous Mg₀.₇Si₀.₃O₁.₃ and Si(001), as the mean of 10 stacks", "method": "A stack is periodic, with two abrupt interfaces on Si(001), and has no native oxide, interlayer, hydrogen or fixed charge. The insulator has just enough extra anions to take the electrons of the faces' cut bonds. The insulator was melted and quenched between the faces by the learned potential PET-MAD, with every mass set to 25 u, under restraints that keep the channel whole, its back bonds free of anions, the anions apart and the film unpolarised. Then r²SCAN relaxed it for up to about eight steps at one k-point, with the channel's inner planes held, and lined up the two sides by the potentials at their atoms. The insulator's edges are medians over 6 cells of the glass alone, which PET-MAD quenched and r²SCAN relaxed. They are from PBE0 with 1/ε∞ of exact exchange, in one snapshot of PET-MAD's zero-point and 300 K vibrations. The channel's edges are HSE06's at r²SCAN's lattice, with the valence edge raised as spin–orbit coupling raises r²SCAN's. The code is our DFT code, but for the channel's lattice and spin–orbit shift and the glass's ε∞, which are VASP's. The optical permittivity is from r²SCAN in VASP.", "check_against_measurements": {"summary": "This method failed its check, against internal photoemission from one group on 12 channels and photoemission from seven groups on silicon. Between channels, a change in the insulator's conduction edge over the channel's valence edge was 0.68 eV off (root mean square), where 0.5 was allowed and predicting no change gives 0.70. A change of insulator was 0.69 eV off for electrons, against 0.64, and 0.87 for holes, against 0.92. Without silica, both were about twice as far off as predicting no change. Against internal photoemission, the conduction edges of insulators other than silica lay 0.5 eV too low on silicon, on average, and 0.5 eV too high on germanium. Barriers for holes were 0.7 eV too high on average, and Al₂O₃'s and HfO₂'s on silicon 0.9 to 2.3 eV too high. Nine of the alloy channels weren't compared, SiGe among them. The channel's gap, which the barrier for electrons subtracts, is unchecked, as are the density, the permittivity and the bonds.", "properties": {}}, "caveats": ["The potential feels no long-range field, and it sets where the ions near the interface end up, and so the interface's dipole. Melting eight pairs again in r²SCAN moved their mean barriers by up to 0.7 eV, and the standard errors leave that out.", "A stack has a gap if r²SCAN gives it over 0.3 eV at its one k-point. The others are averaged in, and the mean is unsound if they are the majority.", "By our own rule, a cell is partly crystallised if its cations' strongest Bragg peak is over half a perfect crystal's. Glassy ones have 0.15 to 0.4 of it, and some lie between.", "The hybrid's gaps of these glasses can miss those of real films by about 2 eV either way. Silica's is 9.9 eV against a measured 8.9 (Afanas'ev and Stesmans, 2000)."], "against_photoemission": "This very pair wasn't compared. In the check's MgO on Si, the insulator's conduction edge over the channel's valence edge is 0.80 eV below one group's measured value, and the barrier for holes is 0.31 eV above what follows from that group's gap of the insulator. This design may miss by another amount.", "percent_of_stacks_with_a_gap": 90.0, "channel_gap_ev": 1.117, "values": {"electron_barrier_ev": 1.453, "hole_barrier_ev": 4.456, "insulator_gap_ev": 7.026, "density_g_cm3": 2.801, "optical_permittivity": 2.596}, "standard_errors_of_sampling": {"electron_barrier_ev": 0.142, "hole_barrier_ev": 0.152, "insulator_gap_ev": 0.062, "density_g_cm3": 0.025, "optical_permittivity": 0.015}, "standard_deviation_between_stacks_ev": 0.436, "with_the_glass_edges_from": {"r2scan": {"electron_barrier_ev": 0.612, "hole_barrier_ev": 2.419}, "hse06": {"electron_barrier_ev": 0.838, "hole_barrier_ev": 3.263}, "dielectric_dependent_pbe0_at_rest": {"electron_barrier_ev": 1.574, "hole_barrier_ev": 4.568}}, "partly_crystallised_but_counted_with_the_rest": {"stacks": "0 of 10", "cells_of_the_glass": "0 of 6"}, "definitions": "The barrier for holes is the channel's valence edge less the insulator's, and that for electrons is the insulator's conduction edge less the channel's. By our own rule, the glass's valence edge passes over one filled level for every 20 anions, which in oxides usually puts it 0.2 to 0.7 eV under the highest, and with nitrogen can put it further. Its conduction edge passes over up to as many empty levels that are spread over fewer than ten atoms.", "run_times": ["r²SCAN and HSE06 on the channel's crystal in our DFT code (8 atoms): 26 s on 16 vCPUs (Intel Xeon).", "melt, quench and vibrations of the glass with PET-MAD, 6 runs (124 atoms): 2,793 to 3,827 s each on 4 vCPUs (AMD EPYC).", "r²SCAN relaxation of the glass in our DFT code, 6 runs (124 atoms): 147 to 289 s each on 16 vCPUs (AMD EPYC, Intel Xeon).", "levels of the glass in our DFT code, once with HSE06 and twice with dielectric-dependent PBE0, 6 runs (124 atoms): 283 to 440 s each on 16 vCPUs (AMD EPYC, Intel Xeon).", "melt and quench of the insulator on the channel with PET-MAD, 10 runs (242 atoms): 721 to 1,336 s each on 16 vCPUs (AMD EPYC, Intel Xeon).", "r²SCAN relaxation of the stack in our DFT code, 10 runs (242 atoms): 90 to 285 s each on 16 vCPUs (AMD EPYC, Intel Xeon)."]}